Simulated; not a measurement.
{"formula": "Nb2O2F3", "space_group": "C2/c", "property": "relaxed structure and formation energy", "method": {"name": "r²SCAN", "program": "dft", "known_error": "On oxides and halides in our tests, it missed measured formation enthalpies by 0.07 eV per atom and volumes by 1% on average. Its competing phases and elements may have used any of our builds. Put on one zero, their energies agreed within 0.13 meV per atom in nine of ten, but about one magnetic run in fifty ended in another state."}, "notes": ["A learned potential took the relaxation's first steps, and DFT finished it. No distortion of lower symmetry was looked for, except any that an order of spins or orbitals brings, so the crystal may be unstable against one.", "The hull is built from a list of measured and predicted phases of these elements, in the same method. Most of those were relaxed by a learned potential and then loosely by DFT, which in a few left the potential's cell as it was.", "In our tests the cohesive energies of 22 transition metals missed by 0.4 eV per atom on average, and a compound carries its elements' errors in proportion.", "A label such as F1 counts that element's sites, in the structure's order.", "The formation energy is relative to bcc Nb, O₂ molecules and F₂ molecules.", "Its gap is called direct or indirect in the zone of the magnetic cell, which is twice as large as the crystal's primitive cell and folds its bands.", "r²SCAN can choose the wrong magnetic order, or give one to a crystal that really has none."], "caution": "Some of these results are doubtful; see the notes after them.", "structure": {"cell": {"a": 12.983, "b": 5.188, "c": 5.721, "beta": 110.3}, "sites": [["Nb", "8f", 0.1599, 0.2453, 0.3134], ["O", "8f", 0.2008, 0.0409, 0.6402], ["F", "4e", 0, 0.1087, 0.25], ["F", "8f", 0.103, 0.4501, 0.9707]], "relaxed_in": "r²SCAN", "before_relaxation": {"source": "a measured one from the Crystallography Open Database", "space_group": "C2/c", "cell": {"a": 12.965, "b": 5.161, "c": 5.705, "beta": 110.21}, "sites": [["Nb", "8f", 0.1593, 0.2455, 0.3129], ["O", "8f", 0.2009, 0.043, 0.6409], ["F", "4e", 0, 0.1065, 0.25], ["F", "8f", 0.1027, 0.4492, 0.97]]}}, "values": {"formation_energy_eV_per_atom": -3.029, "energy_above_hull_meV_per_atom": 0, "cohesive_energy_eV_per_atom": 6.06, "band_gap_eV": 0.31, "gap_is_direct": false, "least_direct_gap_eV": 0.67, "density_g_per_cm3": 5.05, "volume_Å3_per_atom": 12.91, "magnetic_order": "antiferromagnetic", "kind_of_order_is_decided_in_this_method": false, "net_moment_μB_per_formula_unit": 0.0, "dimensions_of_bonding": 3, "is_polar": false, "nearest_neighbours_Å": {"Nb–O": 1.96, "Nb–F": 2.08}, "neighbours": {"Nb": "3 O (1 at 1.96, 1 at 2.05 and 1 at 2.06 Å), 3 F (1 at 2.08, 1 at 2.10 and 1 at 2.12 Å) and 1 Nb at 2.56 Å [NbO₃F₃ octahedron, angles 82 to 103°]", "O": "3 Nb (1 at 1.96, 1 at 2.05 and 1 at 2.06 Å)", "F1": "2 Nb at 2.10 Å (141° apart)", "F2": "2 Nb at 2.08 and 2.12 Å (136° apart)"}, "lowest_mixture_of_other_formulas": [{"formula": "Nb2O3F3", "space_group": "R-3m", "share_of_atoms": 0.508, "formation_energy_eV_per_atom": -3.142, "structure_is_by_analogy": true}, {"formula": "Nb2F5", "space_group": "Im-3m", "share_of_atoms": 0.333, "formation_energy_eV_per_atom": -3.022, "structure_is_from": "the Materials Project"}, {"formula": "Nb2O3", "space_group": "R-3", "share_of_atoms": 0.159, "formation_energy_eV_per_atom": -2.586, "structure_is_by_analogy": true}], "energy_above_that_mixture_meV_per_atom": -15}, "measured": ["Measured at an unlisted temperature: a = 12.965 Å, b = 5.161 Å, c = 5.705 Å and β = 110.21° (Tran et al., Journal of the American Chemical Society, 2014; COD 4123273). The relaxed volume is 0.9% larger. In the measured cell, the relaxed fractional coordinates put every atom within 0.02 Å of its measured place.", "Measured: volume 12.79 Å³/atom (296 K, diffraction)."], "notes_on_the_results": {"notes": ["Through its 3 O and 3 F, Nb shares an edge with 1 Nb, and corners with 7 Nb (Nb–O/F–Nb 136 to 145°).", "No other structure of this formula was found to lie lower.", "The relaxed crystal is itself among the listed phases, one from the Materials Project, and the Materials Project or the COD lists a sample in its space group.", "The magnetic order is undecided, since the lowest states are too close to rank with confidence.", "The gap depends on the order: in r²SCAN and on the same k-points, another state, with a net moment of 1.0 μB per formula unit, has a gap that is 0.07 eV narrower.", "In r²SCAN, a gap as narrow as this crystal's is often half the real one, or less."]}, "run_times": {"relaxation_and_ground_state": ["r²SCAN single point, 5 runs (14 atoms): from 7 s (100 k-points, light settings) to 28 s (100 k-points, spin-polarised, light settings) on 4 vCPUs (AMD EPYC), summing to 80 s.", "r²SCAN single point, 16 runs (spin-polarised): from 5 s (14 atoms, 120 k-points, light settings) to 24 s (28 atoms, 120 k-points) on 16 vCPUs, summing to 2.5 min.", "r²SCAN relaxation (14 atoms, 100 k-points, spin-polarised, 7 steps): 13 s on 16 vCPUs (AMD EPYC).", "r²SCAN single point with band energies, 3 runs (28 atoms, 120 k-points, spin-polarised): from 18 s (bands at 33 k-points) to 45 s (bands at 136 k-points) on 16 vCPUs (AMD EPYC), summing to 81 s.", "Together these used 70 vCPU-minutes."]}}